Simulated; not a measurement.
{"formula": "Tl2ZrI2Br4", "space_group": "C2/m", "property": "band gap", "method": {"name": "HSE06, without phonons or spin–orbit coupling, but for the values that name the coupling", "program": "dft", "known_error": "In our tests on 150 semiconductors to which it gave 1 to 4 eV, HSE06 missed the measured gap by 0.3 eV on average, and was up to about 1 eV too narrow in ionic ones."}, "notes": ["HSE06's band edges were sought on its k-mesh, at points where the ground state's bands lie at or near their edges, and where its own levels pointed to a narrower gap. So a place that symmetry doesn't fix is usually taken from those bands, and is only rough.", "The change that spin–orbit coupling makes to the gap is from HSE06 made self-consistent with it.", "In our tests on five halides of Tl or Pb, HSE06's gap with the coupling was 0.4 to 1.0 eV narrower than the measured one.", "Coordinates of k are in the reciprocal axes of the conventional cell."], "structure": {"cell": {"a": 13.564, "b": 7.373, "c": 7.467, "beta": 123.91}, "sites": [["Tl", "4i", 0.2461, 0, 0.7919], ["Zr", "2a", 0, 0, 0], ["I", "4i", 0.2511, 0, 0.3266], ["Br", "8j", 0.0332, 0.249, 0.7889]], "relaxed_in": "r²SCAN+rVV10", "starting_structure": "a calculated one from the Alexandria database"}, "values": {"band_gap_eV": 3.05, "gap_type": "indirect", "valence_top_at": "near k = (0.23, 0.24, −0.25)", "conduction_bottom_at": "Γ", "least_direct_gap_eV": 3.11, "least_direct_gap_at": "near k = (0.2, 0.2, −0.2)", "band_gap_with_spin_orbit_eV": 2.9, "least_direct_gap_with_spin_orbit_eV": 2.98}, "ground_state": {"method": "r²SCAN+rVV10", "program": "dft", "energy_above_hull_meV_per_atom": 11, "band_gap_eV": 2.45, "band_gap_with_spin_orbit_eV": 2.31, "magnetic_order": "none"}, "notes_on_the_results": {"notes": ["At their nearest, the two edges' k-points lie 0.29 Å⁻¹ apart."]}, "run_times": {"this_property": ["HSE06 single point with band energies, 2 runs (9 atoms): 19 s (3×3×3 k-mesh, bands at 7 k-points) and 22 s (16 k-points, bands at 3 k-points) on 16 vCPUs (Intel Xeon).", "HSE06+SOC single point with band energies (9 atoms, 16 k-points, bands at 3 k-points): 80 s on 16 vCPUs (Intel Xeon).", "Together these used 32 vCPU-minutes."]}}